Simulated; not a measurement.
{"formula": "Ca5Pt2Ag", "space_group": "I4/mcm", "property": "relaxed structure and formation energy", "method": {"name": "r²SCAN", "program": "our DFT code", "known_error": "On alloys and other crystals with few anions or none in our tests, it missed measured formation enthalpies by 0.05 eV per atom and volumes by 1.5% on average. Its competing phases and elements may have used any of our builds. Put on one zero, their energies agreed within 0.13 meV per atom in nine of ten, but about one magnetic run in fifty ended in another state."}, "notes": ["A learned potential took the relaxation's first steps, and DFT finished it. No distortion of lower symmetry was looked for, except any that an order of spins or orbitals brings, so the crystal may be unstable against one.", "The values with spin–orbit coupling rest on a further run, with no atom moved. All the others leave it out. In our tests on six compounds, our DFT code and VASP differed by 0.01 eV per atom on average in the coupling's effect on the formation energy.", "The hull is built from a list of measured and predicted phases of these elements, in the same method. Most of those were relaxed by a learned potential and then loosely by DFT, which in a few left the potential's cell as it was.", "In our tests the cohesive energies of 22 transition metals missed by 0.4 eV per atom on average, and a compound carries its elements' errors in proportion.", "The states at the Fermi level are averaged over about 0.1 eV.", "A label such as Ca1 counts that element's sites, in the structure's order.", "The formation energy is relative to fcc Ca, fcc Pt and fcc Ag.", "Our list of phases has no other structure of this formula, so none was compared."], "structure": {"cell": {"a": 7.762, "c": 14.355}, "sites": [["Ca", "4c", 0, 0, 0], ["Ca", "16l", 0.1679, 0.6679, 0.1346], ["Pt", "8h", 0.3712, 0.8712, 0], ["Ag", "4a", 0, 0, 0.25]], "relaxed_in": "r²SCAN", "before_relaxation": {"source": "a calculated one from the Alexandria database", "space_group": "I4/mcm", "cell": {"a": 7.82, "c": 14.326}, "sites": [["Ca", "4c", 0, 0, 0], ["Ca", "16l", 0.1668, 0.6668, 0.1346], ["Pt", "8h", 0.3698, 0.8698, 0], ["Ag", "4a", 0, 0, 0.25]]}}, "values": {"formation_energy_eV_per_atom": -0.693, "energy_above_hull_meV_per_atom": 0, "cohesive_energy_eV_per_atom": 3.77, "band_gap_eV": 0.0, "states_at_fermi_level_per_eV_per_atom": 0.63, "unenhanced_sommerfeld_coefficient_mJ_per_K2_per_mol_of_atoms": 1.48, "density_g_per_cm3": 5.36, "volume_Å3_per_atom": 27.02, "magnetic_order": "none", "formation_energy_with_spin_orbit_eV_per_atom": -0.666, "band_gap_with_spin_orbit_eV": 0.0, "states_at_fermi_level_with_spin_orbit_per_eV_per_atom": 0.64, "dimensions_of_bonding": 3, "is_polar": false, "nearest_neighbours_Å": {"Pt–Pt": 2.83, "Ca–Pt": 2.95, "Ca–Ag": 3.33}, "neighbours": {"Ca1": "4 Pt at 3.05 Å, 8 Ca at 3.47 Å and 2 Ag at 3.59 Å", "Ca2": "3 Pt (1 at 2.95 and 2 at 3.02 Å), 2 Ag at 3.33 Å and 5 Ca at 3.47 to 3.86 Å", "Pt": "1 Pt at 2.83 Å and 8 Ca (2 at 2.95, 4 at 3.02 and 2 at 3.05 Å)", "Ag": "10 Ca (8 at 3.33 and 2 at 3.59 Å)"}, "lowest_mixture_of_other_formulas": [{"formula": "Ca7Pt3", "space_group": "Pnma", "share_of_atoms": 0.5, "formation_energy_eV_per_atom": -0.769, "structure_is_by_analogy": true}, {"formula": "CaAg", "space_group": "Cmcm", "share_of_atoms": 0.25, "formation_energy_eV_per_atom": -0.306, "structure_is_from": "the Materials Project"}, {"formula": "Ca3Pt2", "space_group": "R-3", "share_of_atoms": 0.25, "formation_energy_eV_per_atom": -0.911, "structure_is_from": "the Materials Project"}], "energy_above_that_mixture_meV_per_atom": -5}, "notes_on_the_results": {"notes": ["The relaxed crystal is itself among the listed phases, one from Alexandria.", "No lower state came from starting with parallel spins. The relaxation ended with a net 0.44 μB in its cell of 16 atoms, which counts as only a trace, so the final run had no spin."]}, "run_times": {"relaxation_and_ground_state": ["The learned potential PET-MAD, first guess at the structure, which DFT may not use (16 atoms): 17 s on 4 vCPUs (AMD EPYC).", "Our DFT code, r²SCAN single point, 5 runs (16 atoms): from 15 s (75 k-points, light settings) to 32 s (200 k-points) on 4 vCPUs (AMD EPYC), summing to 2.1 min.", "Our DFT code, r²SCAN relaxation (16 atoms, 5×5×5 k-mesh, spin-polarised, 5 steps): 44 s on 16 vCPUs (AMD EPYC).", "Our DFT code, r²SCAN single point with band energies (16 atoms, 5×5×5 k-mesh, bands at 70 k-points): 20 s on 16 vCPUs (AMD EPYC).", "Our DFT code, r²SCAN single point with density of states (16 atoms, 75 k-points, 600-point k-mesh for the density of states): 18 s on 16 vCPUs (AMD EPYC).", "Our DFT code, r²SCAN+SOC single point with density of states (16 atoms, 75 k-points, 600-point k-mesh for the density of states): 45 s on 16 vCPUs (AMD EPYC).", "Together these used 43 vCPU-minutes."]}}